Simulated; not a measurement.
{"formula": "Ba4SiTeI2", "space_group": "P2/m", "property": "optical response and colour of a metal", "method": {"name": "r²SCAN+rVV10", "program": "dft", "known_error": "In our tests on 21 metals, its reflectance near 633 nm missed the measured one by 4 percentage points in the median, but by 19 to 28 in copper, TiN and AuAl₂, and in an earlier test by 38 in VN."}, "notes": ["The spectrum is that of independent particles, without local fields or spin–orbit coupling. The free electrons' damping isn't calculated, but taken as 0.1 eV. The transitions between bands are smeared by 0.1 eV, and their lifetimes, which would smooth peaks and dips, are left out.", "A reflectance is a flat surface's at normal incidence, and the colour is that of its mirror reflection in daylight. They and ε are means over polarisations. The film is free-standing and has that mean ε, and the sunlight is AM1.5G. The sphere is far smaller than the wavelength, and a value for a range is a mean over photon energy. The dip is the lowest clear local minimum from 390 to 750 nm, and its place is only rough."], "caution": "Some of these results are doubtful; see the notes after them.", "structure": {"cell": {"a": 8.626, "b": 4.939, "c": 8.676, "beta": 109.12}, "sites": [["Ba", "2m", 0.2404, 0, 0.7846], ["Ba", "2n", 0.2227, 0.5, 0.2137], ["Si", "1a", 0, 0, 0], ["Te", "1e", 0.5, 0.5, 0], ["I", "1f", 0, 0.5, 0.5], ["I", "1g", 0.5, 0, 0.5]], "relaxed_in": "r²SCAN+rVV10", "starting_structure": "a calculated one from the Alexandria database"}, "values": {"unscreened_plasma_energy_of_free_electrons_eV": null, "polarisation_of_plasmon_and_onset": "none, as they are those of the mean ε", "lowest_plasmon_eV": null, "interband_onset_eV": null, "reflectance_percent": {"450 nm": 20, "550 nm": 21, "633 nm": 21, "650 nm": 20}, "permittivity_at_633_nm": {"ε1": 6.0, "ε2": 3.0}, "dip_in_reflectance": {"wavelength_nm": 480, "reflectance_percent": 19}, "interband_ε2": {"0.5 eV": 3.1, "0.75 eV": 3.6, "1 eV": 3.8, "1.25 eV": 4.4, "1.5 eV": 3.4, "2 eV": 3.3, "3 eV": 3.1, "5 eV": 4.7}, "colour_CIELAB": {"L*": 53, "a*": 1, "b*": 3, "C*": 3}, "sunlight_absorbed_by_an_opaque_piece_percent": 78, "daylight_through_a_10_nm_film_percent": 67, "width_of_hyperbolic_range_eV": 0.0, "absorption_of_a_small_sphere_in_water_um2_per_um3": {"400 to 700 nm": 9.6, "700 to 1350 nm": 5.1}, "mean_interband_ε2_from_800_to_2500_nm": 3.8}, "ground_state": {"method": "r²SCAN+rVV10", "program": "dft", "energy_above_hull_meV_per_atom": 15, "magnetic_order": "none"}, "notes_on_the_results": {"notes": ["In this method it is a semimetal, whose few free carriers depend on how the Fermi level is smeared. Their plasma energy comes out about 0.1 eV (0.2 along b, 0.1 at 54° from c and 0.1 at 35° from a), which is too rough to count as a value, and the plasmon gets none either.", "Up to 8 eV, the mean ε₂ of the transitions between bands has local peaks of 4.4 at 1.2 eV, 3.8 at 2.2 eV and 5.6 at 6.0 eV. It is already over 1 at 0.3 eV, the lowest energy that is looked at, so no onset is given.", "At 633 nm, depending on the polarisation, the reflectance runs from 17 to 26%, a contrast of 9 points.", "The absorption of a small sphere of it in water has no strong, clear peak between 0.5 and 5 eV, but rises to 39 μm² per μm³ by 5 eV. The sphere's plasmon needs ε₁ near −3.5 and a small ε₂.", "From 6.69 eV to 7.84 eV, ε₁ is negative for one polarisation and positive for another, and that is the widest of several such stretches. But to count as hyperbolic it has to be larger in size than ε₂ in both, and no such range is 0.05 eV wide. Within that stretch it comes nearest at 7.16 eV, where ε is −0.27 + 3.6i along b and 1.2 + 4.7i nearly perpendicular to the ab plane.", "The remaining notes are on the crystal's structure and ground state.", "The ground state's bands, in r²SCAN+rVV10, touch or overlap only slightly, and that functional can close a real gap."]}, "run_times": {"this_property": ["r²SCAN+rVV10 single point with independent-particle optics (8 atoms, 168 k-points, 84-point k-mesh for the optics, 158 bands, k·p interpolation between the k-points): 40 s on 16 vCPUs (Intel Xeon)."]}}